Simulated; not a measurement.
{"formula": "ZrTi5Nb2", "space_group": "Fmm2", "property": "Bader charges", "method": {"name": "r²SCAN, with Bader's analysis of the density", "program": "our DFT code", "known_error": "In our tests on over 100 crystals, our DFT code's and VASP's mean charges of an element differed by 0.01 e in the median, and by about 0.3 e at most, in perchlorates, where our DFT code's match a calculation with all the electrons."}, "notes": ["Sites are numbered by element in the order of the structure's list, and are given only where an element's atoms differ by 0.05 e or more.", "A Bader charge is not an oxidation state: in a salt it's usually smaller, and in an alloy it also counts how the atoms share the space.", "Our own script averages the atoms' charges, and gives any maximum of the density on a bond between two like atoms of a non-metal or metalloid to those atoms.", "Electrons between the atoms, as in an electride, count as an atom's unless the density has a maximum there."], "caution": "The crystal's structure or ground state is in some doubt; see the notes after the results.", "values": {"mean_charges_e": {"Zr": 0.25, "Ti": 0.44, "Nb": -1.22}, "charges_of_unlike_sites_e": {"Ti1": 0.38, "Ti2": 0.44, "Ti3": 0.47}, "mean_basin_volumes_Å3": {"Zr": 19.6, "Ti": 15.0, "Nb": 26.0}}, "structure": {"cell": {"a": 6.654, "b": 9.062, "c": 9.727}, "sites": [["Zr", "4a", 0, 0, 0], ["Ti", "4a", 0, 0, 0.4982], ["Ti", "8b", 0.25, 0.25, 0.0419], ["Ti", "8d", 0.2427, 0, 0.749], ["Nb", "8c", 0, 0.2431, 0.2838]], "relaxed_in": "r²SCAN", "starting_structure": "a calculated one from the Alexandria database"}, "ground_state": {"method": "r²SCAN", "program": "our DFT code", "energy_above_hull_meV_per_atom": 88, "magnetic_order": "antiferromagnetic"}, "notes_on_the_results": {"notes": ["The remaining notes are on the crystal's structure and ground state.", "Only some starts reach its moments, and DFT often gives such a metal moments that the real one lacks, so this one's may not be real."]}, "run_times": {"this_property": ["Our DFT code, r²SCAN single point with Bader charges (16 atoms, 360 k-points, spin-polarised): 87 s on 16 vCPUs (AMD EPYC)."]}}